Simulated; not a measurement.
{"material": "amorphous Ge₂₃Te₄₈Se₂₉", "nominal_atomic_percent": {"Ge": 23.0, "Se": 29.0, "Te": 48.0}, "how_its_cells_were_made": "A learned potential (a NEP) cooled 6 melts of about 100 atoms (starting temperature 1200 K) at 0.7 K/ps, under 0.3 GPa, and another, PET-MAD, annealed them. VASP, in r²SCAN+rVV10 without spin, then relaxed each glass's atoms and volume at 0 K. The melts were cooled under a load, which was chosen to bring six trial glasses near their measured densities. So fast a quench leaves more disorder than a real glass has, and the composition may really crystallise or unmix.", "cell": "Number 6 of 6. One cell's values scatter about the glass's.", "atoms_in_the_cell": {"Ge": 23, "Se": 29, "Te": 48}, "structure": {"method": "A learned potential's quench, last relaxed in r²SCAN+rVV10 by our DFT code.", "cubic_cell_side_angstrom": 14.926, "positions_angstrom": {"Ge": [[2.83, 4.99, 1.09], [12.54, 8.12, 8.53], [6.23, 3.42, 1.19], [5.93, 12.44, 9.26], [5.43, 11.68, 1.63], [11.82, 11.6, 8.34], [7.51, 14.77, 0.98], [14.64, 9.53, 5.54], [2.97, 12.38, 14.54], [9.38, 13.78, 7.82], [14.78, 3.0, 1.09], [1.16, 0.66, 13.52], [8.05, 4.2, 12.45], [8.45, 10.12, 8.12], [0.36, 10.43, 12.93], [0.19, 10.63, 9.3], [12.09, 9.25, 14.81], [8.56, 8.71, 14.91], [3.02, 9.97, 4.09], [12.69, 5.83, 5.37], [12.9, 1.91, 13.06], [3.57, 10.06, 10.53], [6.99, 0.94, 10.42]], "Se": [[9.82, 0.39, 0.71], [8.52, 9.51, 2.15], [10.16, 3.74, 11.43], [6.2, 2.96, 11.41], [4.84, 8.21, 9.68], [2.42, 11.21, 8.8], [0.68, 4.96, 0.05], [0.67, 11.74, 14.88], [14.33, 11.76, 11.23], [14.04, 11.78, 7.52], [12.54, 2.69, 0.37], [8.78, 10.39, 13.21], [14.87, 8.28, 9.0], [13.99, 8.51, 13.55], [11.34, 9.75, 9.79], [13.92, 14.72, 13.05], [13.99, 10.69, 3.4], [2.21, 9.08, 12.25], [3.68, 13.31, 1.69], [6.15, 0.12, 13.99], [6.24, 1.31, 2.38], [6.77, 7.33, 14.35], [5.2, 11.6, 11.37], [14.6, 3.53, 3.39], [8.31, 12.25, 9.64], [1.32, 1.13, 0.96], [7.65, 12.54, 1.74], [11.4, 13.64, 9.41], [10.61, 7.42, 14.58]], "Te": [[2.94, 14.01, 12.51], [10.26, 11.38, 6.28], [4.06, 6.24, 11.14], [10.59, 1.32, 12.1], [1.75, 12.13, 4.79], [3.62, 7.44, 0.84], [13.45, 5.94, 2.81], [12.02, 8.37, 5.93], [7.6, 14.01, 12.2], [5.51, 9.85, 3.48], [1.55, 8.83, 2.08], [8.68, 0.5, 4.64], [6.34, 4.65, 8.36], [1.07, 0.77, 5.33], [14.82, 5.32, 6.71], [3.88, 3.39, 7.92], [11.21, 13.6, 2.08], [4.34, 3.67, 14.35], [7.59, 2.39, 6.44], [4.25, 13.33, 5.7], [5.8, 10.69, 7.35], [10.88, 11.49, 14.11], [0.91, 7.06, 4.44], [9.08, 6.71, 2.99], [14.1, 3.66, 11.56], [7.93, 6.75, 11.88], [11.73, 5.74, 9.12], [5.07, 0.0, 8.9], [2.92, 8.32, 6.1], [11.87, 14.76, 6.2], [1.69, 2.57, 11.84], [4.67, 10.43, 14.4], [12.22, 9.02, 2.52], [5.86, 6.63, 6.33], [10.67, 4.26, 5.95], [10.0, 3.89, 3.33], [12.51, 0.58, 3.56], [8.55, 3.66, 0.02], [8.99, 1.56, 8.74], [5.86, 4.92, 3.33], [13.17, 2.18, 7.17], [8.35, 7.48, 5.54], [3.21, 4.09, 3.55], [9.03, 6.38, 9.14], [3.69, 0.94, 4.59], [2.28, 5.21, 9.37], [7.25, 13.36, 5.65], [0.71, 1.22, 8.08]]}}, "density": {"method": "The volume that VASP's r²SCAN+rVV10 gave after the learned potential's quench.", "known_error": "It was about 4% under the measured density in 32 chalcogenide glasses and films.", "g_per_cm3": 5.04}, "thermal_conductivity": {"method": "Calculated by the harmonic theory of Allen and Feldman, in r²SCAN+rVV10 without spin, by our plane-wave PAW DFT code. That relaxed the cell's atoms again at its volume, to 0.003 eV/Å, and found its force constants by perturbation theory, at 300 eV and Γ. They were interpolated to 4×4×4 wavevectors. The long-ranged forces of the Born charges are left out in this cell, where the filled and empty levels at that k-point, which may be a defect's, lie within 0.5 eV, and the levels there are smeared by 0.05 eV. A mode's diffusivity sums its couplings to the others by the heat flux, and we gave that sum's delta function a Gaussian's standard deviation of 0.31 meV, which is four spacings of the lower half of the modes. The modes have Bose–Einstein statistics, and the structure is frozen at every temperature. Anharmonicity, the long free paths of sound waves, any electrons' heat and a film's interfaces are left out.", "known_error": "It usually reads low, and it failed its check on changes. For about 35 chalcogenide glasses and films at room temperature, it gave a median of about 0.75 of the measured value, and 0.6 to 1.15 for eight in ten. Most bulk selenides read about 0.7, as did Ge₂Sb₂Te₅, the best-measured film, while one laboratory's films and two Te-rich glasses mostly read high. It followed the changes among bulk Ge–Ga–Se glasses, but among like tellurides it did worse than assuming none. Other temperatures are unchecked, and many such glasses soften or crystallise below 600 K.", "at_300_k_w_per_m_k": 0.133, "along_x_y_and_z_at_300_k_w_per_m_k": [0.146, 0.133, 0.12], "by_temperature_w_per_m_k": {"100 K": 0.125, "150 K": 0.13, "200 K": 0.132, "250 K": 0.132, "300 K": 0.133, "400 K": 0.133, "500 K": 0.134, "600 K": 0.134}}, "run_times": ["r²SCAN+rVV10 relaxation, perturbation theory and Allen–Feldman sums in our DFT code (100 atoms): 2,694 s on 16 vCPUs (AMD EPYC)."]}